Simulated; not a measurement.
{"formula": "V12Al3Ge", "space_group": "Pmmm", "property": "plasma frequency and Fermi velocity", "method": {"name": "r²SCAN", "program": "The DFT code and BoltzTraP2 26.3.1", "known_error": "In our tests on 28 metals, its plasma frequencies missed the measured ones by 13% in the median and were mostly too high, most of all in the magnets Fe and FeSn, at 1.7 and 2.6 times the measured."}, "notes": ["BoltzTraP2 interpolated the bands from 1901 irreducible k-points. The sums over the Fermi surface are at 300 K, without spin–orbit coupling. The plasma frequency is Drude's, unscreened. All electrons are taken to have one mean free path λ, which isn't calculated. Correlations that make electrons heavier are left out.", "These are the figures of the magnetic order that is given, and can change much with that order.", "The remaining notes are on the crystal's structure and ground state.", "r²SCAN can give a metal moments that are too large, or that the real one lacks, and can choose the wrong order."], "caution": "The crystal's structure or ground state is in some doubt; see the notes after the results.", "structure": {"cell": {"a": 4.787, "b": 4.79, "c": 9.639}, "sites": [["V", "2m", 0, 0.2495, 0], ["V", "2n", 0, 0.251, 0.5], ["V", "2s", 0.5, 0, 0.1272], ["V", "2s", 0.5, 0, 0.3745], ["V", "4x", 0.2521, 0.5, 0.2538], ["Al", "1f", 0.5, 0.5, 0], ["Al", "2q", 0, 0, 0.2523], ["Ge", "1h", 0.5, 0.5, 0.5]], "relaxed_in": "r²SCAN", "starting_structure": "a calculated one from the Alexandria database"}, "values": {"plasma_frequency_eV": 1.74, "rms_fermi_velocity_1e5_m_per_s": 1.25, "resistivity_times_mean_free_path_1e-16_ohm_m2": 22.3, "lowest_plasma_frequency_eV": 1.68, "highest_plasma_frequency_eV": 1.84, "resistivity_times_mean_free_path_along_best_axis_1e-16_ohm_m2": 20.6, "resistivity_times_mean_free_path_along_worst_axis_1e-16_ohm_m2": 24.8}, "ground_state": {"method": "r²SCAN", "program": "dft", "energy_above_hull_meV_per_atom": 78, "magnetic_order": "antiferromagnetic"}, "notes_on_the_results": {"notes": ["The plasma frequency is 1.84 eV along b, 1.70 along c and 1.68 along a, with a root mean square of 1.74. On their own k-mesh, these sums have 1.04 states per eV and atom at the Fermi level.", "The resistivity times λ is 20.6 × 10⁻¹⁶ Ω m² along b, 21.9 along a and 24.8 along c, with a harmonic mean of 22.3.", "The remaining notes are on the crystal's structure and ground state.", "In its magnetic order, a distortion strains the crystal by up to 0.5% and shifts atoms by up to 0.08 Å, which is averaged out in the structure that is given."]}, "run_times": {"this_property": ["r²SCAN single point with band energies, 11 runs (16 atoms, 432 k-points, spin-polarised): from 81 s (bands at 95 k-points) to 3.0 min (bands at 475 k-points) on 16 vCPUs, summing to 23 min.", "BoltzTraP2, band interpolation and Boltzmann transport, 4 runs (16 atoms, 30 bands): from 8 s (95 irreducible k-points) to 37 s (1,901 irreducible k-points) on 4 vCPUs (AMD EPYC), summing to 68 s.", "Together these used 6.2 vCPU-hours."]}}